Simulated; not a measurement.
{"formula": "Y2TeS2", "space_group": "Immm", "property": "spin–orbit splittings at the band edges", "method": {"name": "r²SCAN with spin–orbit coupling", "program": "dft", "known_error": "In our tests on 11 semiconductors with no atom heavier than tellurium, r²SCAN's split-off energies were typically 5% under the measured ones (in Carrier and Wei, arXiv:cond-mat/0403409), while its gaps are usually too narrow, and its spin splittings have had only one test against measurement (Sakano et al., arXiv:1205.3005)."}, "notes": ["The bands, and so the gap, were made self-consistent with spin–orbit coupling, with no atom moved.", "The crystal has an inversion, which with time reversal keeps every level twofold, so no band's spins are split.", "Coordinates of k are in the reciprocal axes of the conventional cell.", "The remaining notes are on the crystal's structure and ground state.", "The gap in r²SCAN+rVV10 is typically 20 to 30% too narrow, by our tests.", "With spin–orbit coupling a gap in r²SCAN+rVV10 is usually too narrow, so it needn't be nearer the real one than the gap without."], "caution": "Some of these results are doubtful; see the notes after them.", "structure": {"cell": {"a": 4.179, "b": 5.343, "c": 13.375}, "sites": [["Y", "4i", 0, 0, 0.1668], ["Te", "2b", 0, 0.5, 0.5], ["S", "4j", 0.5, 0, 0.2981]], "relaxed_in": "r²SCAN+rVV10", "starting_structure": "a calculated one from the Materials Project"}, "values": {"r²SCAN_gap_without_the_coupling_eV": 2.18, "r²SCAN_gap_with_the_coupling_eV": 2.07, "valence_top_at": "Γ", "conduction_bottom_at": "zone-boundary point k = (0, 0, 1)", "valence_spin_splitting_meV": 0, "valence_spin_splitting_coefficient_α_eV_Å": 0, "conduction_spin_splitting_meV": 0, "conduction_spin_splitting_coefficient_α_eV_Å": 0}, "ground_state": {"method": "r²SCAN+rVV10", "program": "dft", "energy_above_hull_meV_per_atom": 15, "magnetic_order": "none"}, "notes_on_the_results": {"notes": ["Without the coupling, the valence edge at Γ has three levels within 404 meV. With it, the second pair of levels there lies 319 meV lower than the first, and the third 729 meV lower. The closest fit to one threefold level has a split-off energy of 497 meV. That doesn't count as a value, since levels so far apart may be unrelated, and fit by chance.", "Without the coupling, the conduction edge isn't a threefold level that lies clear of the other bands, so it gets no split-off energy."]}, "run_times": {"this_property": ["r²SCAN single point, 2 runs (5 atoms): 5 s (72 k-points) and 8 s (240 k-points) on 4 vCPUs (AMD EPYC).", "r²SCAN single point with band energies, 2 runs (5 atoms, 72 k-points): 6 s (bands at 48 k-points) and 9 s (bands at 78 k-points) on 4 vCPUs (AMD EPYC).", "r²SCAN+SOC single point with band energies (5 atoms, 72 k-points, with a search for the band edges over many further k-points): 6 s on 16 vCPUs (AMD EPYC).", "Together these used 3.5 vCPU-minutes."]}}